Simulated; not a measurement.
{"formula": "NaTbSeS", "space_group": "R3m", "property": "relaxed structure and formation energy", "method": {"name": "r²SCAN", "program": "our DFT code", "known_error": "On compounds of trivalent lanthanides with 4f in the core in our tests, it missed measured volumes by 1.5% and five formation enthalpies by 0.1 eV per atom on average. Its competing phases and elements may have used any of our builds. Put on one zero, their energies agreed within 0.13 meV per atom in nine of ten, but about one magnetic run in fifty ended in another state."}, "notes": ["A learned potential took the relaxation's first steps, and DFT finished it. No distortion of lower symmetry was looked for, except any that an order of spins or orbitals brings, so the crystal may be unstable against one.", "The hull is built from a list of measured and predicted phases of these elements, in the same method. Most of those were relaxed by a learned potential and then loosely by DFT, which in a few left the potential's cell as it was.", "Our list of phases has no other structure of this formula, so none was compared.", "Tb is calculated as trivalent, with its 4f electrons held in the core, so their moment and levels are left out. Its PAW file is pslibrary's, regenerated with an added f projector that was set by agreement with VASP.", "Holding 4f in the core leaves false steps in formation energy from one lanthanide to the next. The energy above the hull mostly cancels these steps. A frozen 4f shell overstates the lanthanides' contraction. In our r²SCAN tests against measured cells, insulators' volumes were typically 2% too large with Pr or Nd and 1 to 2% too small with Dy to Tm, against 0.5% too large with Y, La or Lu.", "The gap in r²SCAN is usually too narrow, but the 4f levels that are left out, above all Pr's and Tb's, can really lie inside a wide gap, and make the real one narrower still."], "values": {"formation_energy_eV_per_atom": -2.064, "energy_above_hull_meV_per_atom": 5, "band_gap_eV": 2.33, "gap_is_direct": false, "least_direct_gap_eV": 3.15, "density_g_per_cm3": 5.02, "volume_Å3_per_atom": 24.25, "magnetic_order_without_4f_moments": "none", "dimensions_of_bonding": 3, "is_polar": true, "nearest_neighbours_Å": {"Tb–S": 2.77, "Tb–Se": 2.87, "Na–S": 2.96}, "neighbours": {"Na": "3 S at 2.96 Å and 3 Se at 2.99 Å [NaS₃Se₃ octahedron, angles 86 to 94°]", "Tb": "3 S at 2.77 Å and 3 Se at 2.87 Å [TbS₃Se₃ octahedron, angles 88 to 94°]", "Se": "3 Tb at 2.87 Å and 3 Na at 2.99 Å", "S": "3 Tb at 2.77 Å and 3 Na at 2.96 Å"}, "lowest_mixture_of_other_formulas": [{"formula": "NaTbS2", "space_group": "R-3m", "share_of_atoms": 0.5, "formation_energy_eV_per_atom": -2.143, "structure_is_from": "the Materials Project"}, {"formula": "NaTbSe2", "space_group": "R-3m", "share_of_atoms": 0.5, "formation_energy_eV_per_atom": -1.996, "structure_is_from": "the Materials Project"}], "energy_above_that_mixture_meV_per_atom": 5}, "structure": {"cell": {"a": 4.065, "c": 20.335}, "sites": [["Na", "3a", 0, 0, 0], ["Tb", "3a", 0, 0, 0.4943], ["Se", "3a", 0, 0, 0.242], ["S", "3a", 0, 0, 0.7552]], "relaxed_in": "r²SCAN", "before_relaxation": {"source": "a calculated one from the Alexandria database", "space_group": "R3m", "cell": {"a": 4.081, "c": 20.544}, "sites": [["Na", "3a", 0, 0, 0], ["Tb", "3a", 0, 0, 0.4941], ["Se", "3a", 0, 0, 0.2418], ["S", "3a", 0, 0, 0.7559]]}}, "notes_on_the_results": {"notes": ["Through its 3 Se and 3 S, Na shares edges with 6 Na and 6 Tb, and corners with 6 Tb. Through its 3 Se and 3 S, Tb shares edges with 6 Na and 6 Tb, and corners with 6 Na.", "The formation energy is relative to bcc Na, hcp Tb (taken without spin, though weak 5d moments would lower that metal by about 20 meV per atom in r²SCAN with 4f frozen), trigonal Se and orthorhombic S₈.", "No moments survive from a start with parallel spins.", "The band gap is indirect, from Γ to the zone-boundary point k = (0, 0.5, 1). The least direct gap lies at the zone-boundary point k = (0, 0.5, 1). Here k is in the reciprocal axes of the conventional cell."]}, "run_times": {"relaxation_and_ground_state": ["The learned potential PET-OMat, first guess at the structure, which DFT may not use (4 atoms): 13 s on 4 vCPUs (Intel Xeon).", "Our DFT code, r²SCAN single point, 2 runs (4 atoms): 17 s (108 k-points, spin-polarised) and 18 s (500 k-points) on 4 vCPUs (Intel Xeon).", "Our DFT code, r²SCAN relaxation (4 atoms, 108 k-points, 6 steps): 16 s on 4 vCPUs (Intel Xeon).", "Our DFT code, r²SCAN single point with band energies, 2 runs (4 atoms, 108 k-points): 9 s (bands at 8 k-points) and 15 s (bands at 68 k-points) on 4 vCPUs (Intel Xeon).", "Together these used 5.9 vCPU-minutes."]}}